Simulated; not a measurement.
{"material": "amorphous Ni₅₀Si₃₂Co₁₈", "nominal_atomic_percent": {"Co": 18.0, "Ni": 50.0, "Si": 32.0}, "how_its_cells_were_made": "The learned potential PET-OMat-S 1.0 cooled 6 melts of about 100 atoms (starting temperature 1800 to 2000 K) at 20 to 58 K/ps, with its pressure corrected to DFT's, to 45% of their starting temperature, and then to 300 K in a few ps. VASP, in r²SCAN at one k-point, with collinear spin from a ferromagnetic start, then relaxed each glass's atoms and volume at 0 K. So fast a quench leaves more disorder than a real glass has, and the composition may really crystallise or unmix.", "cell": "Number 1 of 6. One cell's values scatter about the glass's.", "atoms_in_the_cell": {"Co": 18, "Ni": 50, "Si": 32}, "structure": {"method": "A learned potential's quench, relaxed in r²SCAN by VASP.", "cubic_cell_side_angstrom": 10.313, "positions_angstrom": {"Co": [[10.01, 7.09, 5.92], [7.86, 6.4, 7.12], [6.81, 7.99, 0.81], [0.2, 1.89, 3.87], [2.92, 1.9, 6.91], [0.8, 1.95, 9.25], [9.71, 8.42, 8.15], [4.79, 7.7, 2.15], [6.97, 10.24, 5.81], [9.06, 1.91, 6.06], [6.12, 2.25, 1.59], [2.13, 3.07, 1.09], [1.14, 10.27, 7.85], [4.07, 1.17, 0.43], [5.16, 9.49, 4.45], [1.33, 5.42, 1.78], [7.86, 9.64, 9.67], [2.82, 7.31, 0.24]], "Ni": [[2.81, 9.81, 5.84], [7.29, 1.4, 7.96], [5.08, 7.23, 8.13], [8.79, 4.93, 8.98], [6.9, 4.7, 5.27], [7.23, 8.76, 3.31], [3.23, 4.47, 7.15], [0.3, 5.37, 4.26], [6.59, 2.3, 5.74], [1.7, 7.68, 4.6], [6.53, 0.93, 3.62], [3.9, 3.35, 2.86], [8.41, 2.1, 2.5], [3.19, 8.81, 8.21], [9.86, 9.73, 5.99], [3.49, 6.9, 6.32], [7.14, 3.88, 7.49], [10.21, 10.19, 10.23], [5.02, 9.12, 9.81], [8.51, 1.77, 10.14], [3.7, 5.38, 1.49], [4.31, 5.02, 9.23], [8.32, 6.37, 4.32], [1.15, 8.64, 1.69], [5.54, 9.95, 1.77], [1.39, 3.43, 5.58], [4.88, 0.6, 7.99], [5.23, 5.45, 3.61], [0.98, 4.17, 8.06], [9.86, 0.08, 2.32], [3.12, 9.29, 3.28], [8.41, 5.9, 0.95], [1.95, 0.81, 2.05], [6.65, 5.72, 9.17], [9.41, 4.55, 6.44], [4.39, 3.51, 5.31], [10.28, 3.89, 0.05], [7.54, 4.47, 2.89], [7.04, 8.75, 7.67], [2.84, 5.38, 4.16], [6.01, 4.96, 1.08], [9.1, 8.36, 1.21], [9.69, 8.46, 3.83], [3.09, 2.93, 9.07], [6.04, 7.24, 5.56], [2.18, 6.47, 8.34], [0.24, 6.63, 10.15], [2.7, 1.59, 4.36], [9.85, 4.03, 2.37], [6.17, 3.06, 9.55]], "Si": [[6.87, 6.61, 2.61], [9.25, 2.92, 8.14], [4.38, 3.41, 0.61], [3.28, 9.44, 1.02], [8.25, 7.31, 9.43], [9.26, 0.38, 8.1], [10.22, 6.22, 7.95], [4.67, 1.11, 5.58], [5.4, 5.39, 6.9], [7.74, 0.04, 1.57], [2.56, 7.1, 2.53], [6.0, 3.16, 3.74], [0.11, 1.97, 1.27], [1.68, 3.59, 3.29], [5.03, 6.83, 0.04], [1.11, 9.96, 3.97], [4.24, 1.1, 2.79], [4.95, 8.99, 6.7], [8.96, 3.61, 4.46], [2.07, 4.92, 9.99], [7.93, 3.72, 0.75], [0.98, 1.24, 5.98], [1.27, 8.58, 9.54], [1.42, 8.24, 6.85], [1.55, 5.65, 6.13], [8.66, 0.4, 4.24], [2.84, 0.64, 9.0], [9.92, 6.66, 2.48], [6.2, 0.81, 9.99], [8.11, 8.26, 5.59], [5.02, 2.92, 7.52], [4.13, 7.44, 4.31]]}}, "density": {"method": "The volume that VASP's r²SCAN gave after the learned potential's quench.", "known_error": "Against 31 measured amorphous metals it was 3% high on average, and its root-mean-square error in a change was 9%.", "g_per_cm3": 7.41}}